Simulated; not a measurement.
{"formula": "WFe2P12", "space_group": "Pbcn", "property": "orbital make-up of the electronic states", "method": {"name": "r²SCAN, with Löwdin's projections of the states", "program": "our DFT code", "known_error": "In our tests on 61 crystals, our DFT code and VASP agreed within 0.05 eV on a centre and 1 point on a share nine times in ten, but another choice of orbitals often changes a share by 10 to 60% of itself, and typically moves a centre by 0.1 eV, or by 0.3 for an early metal's d and 0.7 for a metal's p."}, "notes": ["Our DFT code projects the states on free atoms' orbitals, made orthogonal by Löwdin's method, and our own script averages over energy, so counts and shares are approximate.", "A shell's centre is the mean energy of the middle 80% of its filled states, over all its element's atoms, and its marks are the means around their 10% and 90% points. Its count includes its share of the bonds, so a formally empty shell has one too.", "Energies are from the Fermi level, and states are counted down to −12 eV, or −17 for W 5d and P 3p. A shell may have gaps between its marks, so its centre is a mean and needn't be a level. Weight in a distant band can pull a mark far out, and the centre too.", "Densities of states are of both spins, and are converged to about 5%, except beside narrow peaks and in dips. Those at the Fermi level are averaged over about 0.1 eV, so beside a steep edge they take in its tail.", "The rest of the states lies in shells that aren't named, such as most elements' outer s, or in no orbital, as between the atoms. Most metals' empty p shells aren't projected on, so their neighbours' counts and shares take in part of that weight.", "These states are calculated without spin–orbit coupling, which would split W 5d."], "caution": "The crystal's structure or ground state is in some doubt; see the notes after the results.", "structure": {"cell": {"a": 13.729, "b": 5.677, "c": 11.093}, "sites": [["W", "4c", 0, 0.0999, 0.25], ["Fe", "8d", 0.1505, 0.396, 0.5416], ["P", "8d", 0.0081, 0.246, 0.6016], ["P", "8d", 0.0872, 0.4375, 0.3556], ["P", "8d", 0.0916, 0.2353, 0.0611], ["P", "8d", 0.1685, 0.017, 0.8046], ["P", "8d", 0.1894, 0.3812, 0.7293], ["P", "8d", 0.2024, 0.0312, 0.5003]], "relaxed_in": "r²SCAN", "starting_structure": "a calculated one from the Materials Project"}, "values": {"filled_shells": {"W 5d": {"electrons_per_atom": 5.3, "centre_eV": -3.03, "lower_mark_eV": -7.8, "upper_mark_eV": -0.6}, "Fe 3d": {"electrons_per_atom": 7.1, "centre_eV": -1.9, "lower_mark_eV": -4.6, "upper_mark_eV": -0.8}, "P 3p": {"electrons_per_atom": 3.4, "centre_eV": -4.88, "lower_mark_eV": -10.7, "upper_mark_eV": -1.7}}, "states_at_the_fermi_level_per_eV_per_atom": 0.039, "mean_states_per_eV_per_atom_in_ranges_from_the_fermi_level": {"−1.5 to 0 eV": 0.57, "−0.3 to 0 eV": 0.069, "0 to 0.3 eV": 0.04, "0 to 1.5 eV": 0.19}, "shares_at_the_fermi_level_percent": {"W 5d": 41, "P 3p": 30, "Fe 3d": 17, "the rest": 12}, "states_at_the_fermi_level_per_eV_per_atom_of_its_element": {"W 5d": 0.24, "Fe 3d": 0.05, "P 3p": 0.014}}, "ground_state": {"method": "r²SCAN", "program": "our DFT code", "energy_above_hull_meV_per_atom": 0, "magnetic_order": "none"}, "notes_on_the_results": {"notes": ["Within 1.5 eV of the Fermi level the density of states, per eV and atom and averaged over about 0.1 eV, is highest (1.06) at −1.10 eV. It stays above half of that from −2.12 to −0.68 eV, which reaches beyond those 1.5 eV. Within 1.5 eV of the Fermi level it is lowest (0.032) at +0.05 eV.", "The remaining notes are on the crystal's structure and ground state.", "The ground state's bands, in r²SCAN, touch or overlap only slightly, and that functional can close a real gap."]}, "run_times": {"this_property": ["Our DFT code, r²SCAN single point with density of states (60 atoms, 72 k-points, 360-point k-mesh for the density of states): 5.6 min on 16 vCPUs (AMD EPYC)."]}}